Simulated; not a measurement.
{"formula": "Sr3Ga8Ti3O20", "space_group": "P-1", "property": "surface energy and band edges", "of": {"face": "(0 1 0)", "terminations": ["Sr0.5GaO (out of SrGaO), with O at 0.23 Å beneath it as cut", "0.5 Sr (out of SrGaO), with O at 1.04 Å beneath it as cut"]}, "method": {"name": "r²SCAN+U (U = 1.4 eV on Ti) on a slab", "program": "dft"}, "notes": ["The cut shares one plane's atoms unevenly between the two sides, and a face that ends in a whole plane can have very different values.", "The cut breaks 9.2 Sr–O (2.49 to 3.13 Å), 4.1 Ga–O (1.83 to 1.84 Å) and 2.0 Ti–O (1.98 Å) bonds per nm², for the two new faces together.", "The slab's two sides differ, so its energy and stress are their means, and any pair of numbers is in the order of the terminations.", "The slab is bare and stoichiometric. A learned potential (PET-OMat) chose its cut and starting positions, from which r²SCAN+U relaxed it, with its middle held.", "The remaining notes are on the crystal's structure and ground state.", "The crystal's structure is within 0.1 Å of space group C2/m.", "r²SCAN+U can choose the wrong magnetic order, or give one to a crystal that really has none.", "A U can give moments to a compound with one d electron that really has none, as it does the metal SrVO₃, and VO₂, whose ions really pair.", "With a U, an order of the d orbitals can distort a crystal far more than it really does."], "caution": "Some of these results are doubtful; see the notes after them.", "values": {"mean_surface_energy_J_per_m2": null, "ionisation_energy_eV": null, "electron_affinity_eV": null}, "structure": {"cell": {"a": 5.132, "b": 9.773, "c": 9.831, "alpha": 73.65, "beta": 75.32, "gamma": 75.4}, "sites": [["Sr", "1a", 0, 0, 0], ["Sr", "2i", 0.2877, 0.7211, 0.7243], ["Ga", "2i", 0.1679, 0.5766, 0.1409], ["Ga", "2i", 0.1693, 0.1404, 0.5759], ["Ga", "2i", 0.3437, 0.0118, 0.2788], ["Ga", "2i", 0.3481, 0.2786, 0.0101], ["Ti", "1g", 0, 0.5, 0.5], ["Ti", "2i", 0.4932, 0.3651, 0.6353], ["O", "2i", 0.01, 0.7164, 0.997], ["O", "2i", 0.0144, 0.9956, 0.7155], ["O", "2i", 0.0954, 0.6943, 0.4563], ["O", "2i", 0.0985, 0.4612, 0.6951], ["O", "2i", 0.3543, 0.1245, 0.3956], ["O", "2i", 0.3554, 0.3958, 0.1235], ["O", "2i", 0.3893, 0.4371, 0.4297], ["O", "2i", 0.4211, 0.67, 0.1654], ["O", "2i", 0.4307, 0.1658, 0.6644], ["O", "2i", 0.4969, 0.9062, 0.9045]], "relaxed_in": "r²SCAN+U (U = 1.4 eV on Ti)", "starting_structure": "a calculated one from the Materials Project", "slab": {"atoms": 136, "thickness_A": 18.4, "surface_cell": {"a": 9.83, "b": 10.26, "gamma": 104.7}}}, "ground_state": {"method": "r²SCAN+U", "program": "dft", "energy_above_hull_meV_per_atom": 48, "magnetic_order": "antiferromagnetic", "kind_of_order_is_decided_in_this_method": false}, "notes_on_the_results": {"notes": ["Those differ slightly, which adds to the error of any difference between the runs, and can by itself fail a check.", "More than 3.5 Å below the face, neighbouring atoms move 0.6 Å against each other as the slab relaxes, so it may no longer be a piece of this crystal. So its figures are unreliable, and none is given as a value.", "In the slab, the orbitals that have a U started from the crystal's own filling. The free atoms were slightly shaken. Some or all of the outer Ti ions ended in another filling than the crystal's. The outer ions' other fillings weren't searched, and one may lie lower.", "The remaining notes are on the crystal's structure and ground state.", "The crystal's relaxation began in space group C2/m with 34 atoms in the primitive cell, and didn't keep that symmetry.", "Against the structure on which the magnetic orders were first compared, the lowest one's relaxation strains the crystal by up to 1.2% and shifts atoms by up to 0.11 Å."], "on_the_method": {"known_error": "None applies, since it gives no value."}}, "run_times": {"this_property": ["The learned potential PET-OMat, first guess at the structure, which DFT may not use (68 atoms): 18 s on 4 vCPUs (AMD EPYC).", "The learned potential PET-OMat, screening and relaxations of candidate slabs, 6 runs: from 9 s (at most 96 atoms) to 10 min (at most 200 atoms, 6 faces) on 16 vCPUs (AMD EPYC), summing to 22 min.", "r²SCAN+U single point, 2 runs (204 atoms, 9 k-points, spin-polarised, cell with vacuum): 2.0 to 2.3 h each on 32 vCPUs (Intel Xeon).", "r²SCAN+U single point, 18 runs (spin-polarised): from 65 s (68 atoms, 36 k-points) to 79 min (204 atoms, 9 k-points, cell with vacuum) on 16 vCPUs, summing to 6.5 h.", "r²SCAN+U single point, 8 runs (spin-polarised, cell with vacuum): from 26 min (136 atoms, 36 k-points) to 2.4 h (204 atoms, 36 k-points) on 32 vCPUs, summing to 10 h.", "r²SCAN+U relaxation in a fixed cell, 9 runs (spin-polarised): from 9.5 min (68 atoms, 36 k-points, 16 steps) to 88 min (136 atoms, 9 k-points, cell with vacuum, 11 steps) on 16 vCPUs, summing to 6.0 h.", "r²SCAN+U relaxation in a fixed cell, 4 runs (spin-polarised, cell with vacuum): from 12 min (136 atoms, 16 k-points, 2 steps) to 62 min (204 atoms, 9 k-points, 10 steps) on 32 vCPUs, summing to 2.5 h.", "r²SCAN+U single point with band energies, 4 runs (spin-polarised): from 39 s (68 atoms, 12 k-points, bands at 1 k-point) to 46 min (204 atoms, 9 k-points, bands at 14 k-points, cell with vacuum) on 16 vCPUs, summing to 81 min.", "r²SCAN+U single point, with its SCF unconverged, 3 runs (204 atoms, 9 k-points, spin-polarised, cell with vacuum): 2.2 to 5.0 h each on 32 vCPUs (Intel Xeon), summing to 9.5 h.", "r²SCAN+U single point, out of memory, 2 runs (204 atoms, 9 k-points, spin-polarised, cell with vacuum): 43 s each on 32 vCPUs (Intel Xeon).", "r²SCAN+U single point, unfinished (204 atoms, 30 k-points, spin-polarised, cell with vacuum): 2.1 h on 32 vCPUs (Intel Xeon).", "HSE06 single point with band energies (68 atoms, 8 k-points, bands at 3 k-points, spin-polarised): 2.9 min on 32 vCPUs (AMD EPYC).", "Together these used 1153 vCPU-hours.", "These runs were for 9 cuts of its faces together."]}}